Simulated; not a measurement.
{"formula": "Co5Ga4Ge", "space_group": "P4/mmm", "property": "orbital make-up of the electronic states", "method": {"name": "r²SCAN, with Löwdin's projections of the states", "program": "our DFT code", "known_error": "In our tests on 61 crystals, our DFT code and VASP agreed within 0.05 eV on a centre and 1 point on a share nine times in ten, but another choice of orbitals often changes a share by 10 to 60% of itself, and typically moves a centre by 0.1 eV, or by 0.3 for an early metal's d and 0.7 for a metal's p."}, "notes": ["Our DFT code projects the states on free atoms' orbitals, made orthogonal by Löwdin's method, and our own script averages over energy, so counts and shares are approximate.", "A shell's centre is the mean energy of the middle 80% of its filled states, over all its element's atoms, and its marks are the means around their 10% and 90% points. Its count includes its share of the bonds, so a formally empty shell has one too.", "Energies are from the Fermi level, and states are counted down to −12 eV, or −17 for Ga 4s, Ga 4p, Ge 4s and Ge 4p. A shell may have gaps between its marks, so its centre is a mean and needn't be a level. Weight in a distant band can pull a mark far out, and the centre too.", "Densities of states are of both spins, and are converged to about 5%, except beside narrow peaks and in dips. Those at the Fermi level are averaged over about 0.1 eV, so beside a steep edge they take in its tail.", "The rest of the states lies in shells that aren't named, such as most elements' outer s, or in no orbital, as between the atoms. Most metals' empty p shells aren't projected on, so their neighbours' counts and shares take in part of that weight.", "The remaining notes are on the crystal's structure and ground state.", "r²SCAN puts the magnetic metals Cr, Fe and Co too low in energy beside many of their compounds, so one that has been made can seem unstable, most of all where that element is among its competing phases.", "r²SCAN can give a metal moments that are too large, or that the real one lacks, and can choose the wrong order."], "caution": "The crystal's structure or ground state is in some doubt; see the notes after the results.", "values": {"filled_shells": {"Co 3d": {"electrons_per_atom": 8.0, "centre_eV": -1.9, "lower_mark_eV": -4.1, "upper_mark_eV": -0.8}, "Ga 4s": {"electrons_per_atom": 1.0, "centre_eV": -7.86, "lower_mark_eV": -10.9, "upper_mark_eV": -4.4}, "Ga 4p": {"electrons_per_atom": 2.4, "centre_eV": -4.71, "lower_mark_eV": -9.4, "upper_mark_eV": -1.5}, "Ge 4s": {"electrons_per_atom": 1.3, "centre_eV": -9.96, "lower_mark_eV": -12.9, "upper_mark_eV": -4.5}, "Ge 4p": {"electrons_per_atom": 2.9, "centre_eV": -5.17, "lower_mark_eV": -9.6, "upper_mark_eV": -1.8}}, "states_at_the_fermi_level_per_eV_per_atom": 0.34, "mean_states_per_eV_per_atom_in_ranges_from_the_fermi_level": {"−1.5 to 0 eV": 1.19, "−0.3 to 0 eV": 0.41, "0 to 0.3 eV": 0.3, "0 to 1.5 eV": 0.45}, "shares_at_the_fermi_level_percent": {"Co 3d": 70, "Ga 4p": 14, "Ge 4p": 5, "Ge 4s": 3, "Ga 4s": 2, "the rest": 7}, "states_at_the_fermi_level_per_eV_per_atom_of_its_element": {"Co 3d": 0.47, "Ga 4s": 0.02, "Ga 4p": 0.11, "Ge 4s": 0.093, "Ge 4p": 0.17}}, "structure": {"cell": {"a": 2.876, "c": 14.172}, "sites": [["Co", "1a", 0, 0, 0], ["Co", "2g", 0, 0, 0.1983], ["Co", "2g", 0, 0, 0.4014], ["Ga", "2h", 0.5, 0.5, 0.0991], ["Ga", "2h", 0.5, 0.5, 0.2974], ["Ge", "1d", 0.5, 0.5, 0.5]], "relaxed_in": "r²SCAN", "starting_structure": "a calculated one from the Alexandria database"}, "ground_state": {"method": "r²SCAN", "program": "our DFT code", "energy_above_hull_meV_per_atom": 42, "magnetic_order": "ferrimagnetic", "kind_of_order_is_decided_in_this_method": false}, "notes_on_the_results": {"notes": ["Within 1.5 eV of the Fermi level the density of states, per eV and atom and averaged over about 0.1 eV, is highest (2.25) at the lower end of that range. Within 1.5 eV of the Fermi level it is lowest (0.28) at +0.30 eV.", "The remaining notes are on the crystal's structure and ground state.", "The magnetic order is undecided, since the lowest states are too close to rank with confidence."]}, "run_times": {"this_property": ["Our DFT code, r²SCAN single point with density of states (10 atoms, 432 k-points, 2,645-point k-mesh for the density of states, spin-polarised): 36 s on 16 vCPUs (AMD EPYC)."]}}